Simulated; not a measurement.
{"formula": "Sm2S3", "space_group": "Pnma", "property": "phonon spectrum", "method": {"name": "harmonic phonons by finite displacements in r²SCAN", "program": "Our DFT code for the forces and phonopy 4.13 for the interpolation, with our own scripts for the force constants and sums", "known_error": "In our tests of r²SCAN on insulators without moments, the highest optical frequency at Γ, without any longitudinal shift, was typically 1.3% from the measured one (91 crystals) and the entropy at 298 K 1.2% (62), with nine in ten within about 6 and 4%, but one soft polar mode was 30% too low."}, "notes": ["The force constants are from frozen waves at 8 distinct wavevectors, on a superlattice that is at least 7 Å across.", "The LO–TO splitting is from Born charges and ε∞ found by perturbation theory in our DFT code with r²SCAN.", "On a superlattice under 10 Å across the displacements may be off by 5% or more, since it has few of the long waves on which they rest.", "The sums over the modes are given whether or not the crystal survives to each temperature, and leave out anharmonicity and thermal expansion.", "The sums also lack the part of the 4f electrons that are held in the core.", "An instability between the calculated wavevectors could be missed, as could a weak one to a uniform strain.", "The Debye temperature is that of a Debye spectrum with the same mean frequency, and can lie far from the usual one, which rests on the sound waves.", "The dispersion's lines are in the reciprocal axes of the conventional cell, and run from Γ up to the wave that doubles the primitive cell. A point with * is interpolated, which is least sure for the lowest branches, and can make a real mode imaginary. At ζ = 0 the longitudinal modes have their shift for that direction. On a superlattice under 10 Å across, a low mode with * can be off by half or more, as one was in our test of HfVGe.", "Wavevectors q are in the reciprocal axes of the conventional cell.", "Our tests of these vibrations against measurement had no crystal with a partly filled 4f shell in the core.", "The remaining notes are on the crystal's structure and ground state.", "Sm is calculated as trivalent, with its 4f electrons held in the core, so their moment and levels are left out. Its PAW file is pslibrary's, regenerated with an added f projector that was set by agreement with VASP.", "Sm's empty 4f level may really lie below the conduction band, and narrow the gap."], "caution": "The crystal's structure or ground state is in some doubt; see the notes after the results.", "structure": {"cell": {"a": 7.426, "b": 3.986, "c": 15.479}, "sites": [["Sm", "4c", 0.143, 0.25, 0.2043], ["Sm", "4c", 0.2652, 0.25, 0.9565], ["S", "4c", 0.0099, 0.25, 0.3916], ["S", "4c", 0.1482, 0.25, 0.7813], ["S", "4c", 0.3749, 0.25, 0.5675]], "relaxed_in": "r²SCAN", "starting_structure": "a calculated one from the Materials Project"}, "values": {"has_imaginary_modes": false, "highest_frequency_cm-1": 336, "optical_frequencies_at_gamma_cm-1": [47, 50, 56, 57, 71, 78, 80, 81, 82, 84, 87, 90, 94, 94, 103, 118, 120, 126, 145, 146, 147, 166, 181, 189, 191, 192, 194, 196, 198, 199, 202, 204, 206, 215, 218, 218, 222, 222, 228, 228, 229, 233, 234, 241, 242, 247, 249, 252, 256, 286, 292, 292, 302, 302, 320, 336, 336], "frequencies_at_zone_boundary_cm-1": {"q = (0, 0, 1/2)": [28, 28, 28, 28, 49, 49, 66, 66, 71, 71, 82, 82, 89, 89, 89, 89, 97, 97, 125, 125, 138, 138, 149, 149, 179, 179, 186, 186, 195, 195, 198, 198, 201, 201, 205, 205, 221, 221, 222, 222, 224, 224, 232, 232, 238, 238, 242, 242, 250, 250, 270, 270, 294, 294, 299, 299, 315, 315, 336, 336], "q = (1/2, 0, 0)": [50, 50, 57, 57, 63, 63, 70, 70, 75, 75, 76, 76, 86, 86, 95, 95, 103, 103, 118, 118, 126, 126, 141, 141, 164, 164, 172, 172, 195, 195, 198, 198, 200, 200, 209, 209, 219, 219, 226, 226, 227, 227, 231, 231, 244, 244, 245, 245, 254, 254, 258, 258, 279, 279, 301, 301, 330, 330, 334, 334], "q = (1/2, 0, 1/2)": [50, 50, 59, 59, 61, 61, 66, 66, 73, 73, 82, 82, 83, 83, 101, 101, 108, 108, 108, 108, 133, 133, 137, 137, 165, 165, 171, 171, 196, 196, 199, 199, 199, 199, 208, 208, 220, 220, 224, 224, 229, 229, 231, 231, 244, 244, 245, 245, 253, 253, 258, 258, 280, 280, 299, 299, 332, 332, 332, 332], "q = (1/2, 1/2, 0)": [77, 77, 77, 77, 82, 82, 82, 82, 94, 94, 94, 94, 99, 99, 99, 99, 131, 131, 131, 131, 152, 152, 152, 152, 179, 179, 179, 179, 197, 197, 197, 197, 207, 207, 207, 207, 224, 224, 224, 224, 233, 233, 233, 233, 247, 247, 247, 247, 268, 268, 268, 268, 295, 295, 295, 295, 308, 308, 308, 308], "q = (0, 1/2, 0)": [77, 77, 83, 83, 85, 85, 85, 85, 89, 89, 95, 95, 100, 100, 105, 105, 115, 115, 139, 139, 146, 146, 160, 160, 168, 168, 184, 184, 190, 190, 195, 195, 207, 207, 212, 212, 212, 212, 224, 224, 232, 232, 238, 238, 252, 252, 254, 254, 264, 264, 273, 273, 286, 286, 304, 304, 307, 307, 308, 308], "q = (0, 1/2, 1/2)": [78, 78, 82, 82, 85, 85, 86, 86, 91, 91, 96, 96, 98, 98, 105, 105, 114, 114, 141, 141, 145, 145, 160, 160, 172, 172, 178, 178, 191, 191, 197, 197, 207, 207, 209, 209, 214, 214, 226, 226, 234, 234, 236, 236, 252, 252, 256, 256, 259, 259, 274, 274, 286, 286, 304, 304, 307, 307, 308, 308], "q = (1/2, 1/2, 1/2)": [78, 78, 78, 78, 82, 82, 82, 82, 94, 94, 94, 94, 99, 99, 99, 99, 132, 132, 132, 132, 152, 152, 152, 152, 179, 179, 179, 179, 196, 196, 196, 196, 206, 206, 206, 206, 228, 228, 228, 228, 230, 230, 230, 230, 246, 246, 246, 246, 269, 269, 269, 269, 294, 294, 294, 294, 308, 308, 308, 308]}, "dispersion_cm-1": {"(ζ, 0, 0)": {"ζ = 0": [0, 0, 0, 47, 50, 56, 57, 73, 78, 80, 81, 82, 84, 87, 90, 94, 94, 103, 119, 120, 127, 145, 146, 147, 166, 189, 191, 192, 193, 196, 196, 199, 199, 204, 206, 215, 218, 218, 222, 222, 228, 228, 229, 233, 234, 241, 242, 247, 249, 252, 252, 272, 286, 292, 292, 302, 317, 324, 335, 336], "ζ = 1/4*": [29, 31, 47, 52, 57, 59, 62, 67, 75, 77, 81, 82, 84, 85, 89, 94, 105, 107, 113, 122, 122, 140, 144, 145, 166, 171, 175, 185, 195, 196, 197, 197, 200, 206, 209, 210, 214, 223, 225, 226, 227, 228, 230, 231, 236, 243, 244, 244, 252, 252, 258, 267, 280, 284, 296, 302, 324, 328, 334, 336], "ζ = 1/2": [50, 50, 57, 57, 63, 63, 70, 70, 75, 75, 76, 76, 86, 86, 95, 95, 103, 103, 118, 118, 126, 126, 141, 141, 164, 164, 172, 172, 195, 195, 198, 198, 200, 200, 209, 209, 219, 219, 226, 226, 227, 227, 231, 231, 244, 244, 245, 245, 254, 254, 258, 258, 279, 279, 301, 301, 330, 330, 334, 334]}, "(0, ζ, 0)": {"ζ = 0": [0, 0, 0, 47, 50, 56, 57, 71, 79, 80, 81, 82, 84, 87, 90, 94, 94, 103, 118, 120, 127, 145, 146, 147, 166, 181, 189, 191, 192, 194, 199, 199, 199, 202, 206, 215, 218, 218, 222, 222, 228, 228, 229, 230, 233, 241, 242, 247, 249, 252, 256, 286, 292, 292, 302, 302, 318, 320, 335, 336], "ζ = 1/4*": [53, 57, 65, 68, 71, 78, 80, 84, 84, 93, 98, 101, 103, 107, 115, 115, 119, 119, 121, 123, 128, 129, 129, 134, 167, 171, 175, 182, 184, 189, 197, 202, 205, 207, 210, 212, 215, 218, 227, 233, 234, 238, 242, 242, 244, 252, 253, 253, 258, 258, 258, 276, 279, 280, 299, 303, 310, 314, 320, 321], "ζ = 1/2": [77, 77, 83, 83, 85, 85, 85, 85, 89, 89, 95, 95, 100, 100, 105, 105, 115, 115, 139, 139, 146, 146, 160, 160, 168, 168, 184, 184, 190, 190, 195, 195, 207, 207, 212, 212, 212, 212, 224, 224, 232, 232, 238, 238, 252, 252, 254, 254, 264, 264, 273, 273, 286, 286, 304, 304, 307, 307, 308, 308]}, "(0, 0, ζ)": {"ζ = 0": [0, 0, 0, 47, 50, 56, 57, 71, 78, 80, 81, 82, 84, 87, 90, 94, 94, 103, 118, 127, 128, 145, 147, 153, 176, 181, 189, 191, 192, 194, 196, 199, 199, 202, 204, 206, 218, 218, 222, 222, 228, 228, 229, 233, 234, 241, 242, 247, 249, 252, 256, 283, 292, 292, 302, 302, 304, 320, 335, 336], "ζ = 1/4*": [14, 15, 25, 41, 41, 60, 63, 66, 76, 76, 81, 83, 84, 88, 89, 90, 98, 101, 120, 128, 131, 143, 148, 152, 177, 181, 187, 188, 193, 196, 197, 199, 199, 203, 203, 206, 219, 220, 222, 222, 225, 228, 231, 233, 234, 241, 242, 243, 249, 251, 261, 279, 292, 294, 298, 301, 309, 319, 336, 336], "ζ = 1/2": [28, 28, 28, 28, 49, 49, 66, 66, 71, 71, 82, 82, 89, 89, 89, 89, 97, 97, 125, 125, 138, 138, 149, 149, 179, 179, 186, 186, 195, 195, 198, 198, 201, 201, 205, 205, 221, 221, 222, 222, 224, 224, 232, 232, 238, 238, 242, 242, 250, 250, 270, 270, 294, 294, 299, 299, 315, 315, 336, 336]}}, "density_of_states": {"bin_width_cm-1": 20, "percent_of_modes": [0, 1, 2, 8, 12, 7, 7, 3, 5, 7, 9, 11, 9, 5, 5, 5, 2]}, "mean_frequency_cm-1": 183, "mean_frequency_by_element_cm-1": {"Sm": 110, "S": 231}, "debye_temperature_of_the_mean_frequency_K": 350, "widest_gap_cm-1": 0, "zero_point_energy_meV_per_atom": 34.0, "vibrational_free_energy_meV_per_atom": {"50 K": 33, "100 K": 30, "200 K": 12, "298 K": -16, "600 K": -145, "1000 K": -375}, "vibrational_entropy_J_per_K_mol_atoms": {"50 K": 3.1, "100 K": 10.3, "200 K": 23.0, "298 K": 31.9, "600 K": 48.7, "1000 K": 61.3}, "isochoric_heat_capacity_J_per_K_mol_atoms": {"50 K": 6.4, "100 K": 14.6, "200 K": 21.3, "298 K": 23.2, "600 K": 24.5, "1000 K": 24.8}, "isochoric_specific_heat_at_298_K_J_per_g_K": 0.292, "mean_on_site_force_constant_N_per_m": {"Sm": 127, "S": 107}, "rms_displacement_along_one_axis_at_298_K_Å": {"Sm": 0.08, "S": 0.084}, "rms_displacement_along_one_axis_at_0_K_Å": {"Sm": 0.035, "S": 0.05}, "rms_displacement_by_axis_at_298_K_Å": {"Sm": {"a": 0.084, "b": 0.073, "c": 0.084}, "S": {"a": 0.085, "b": 0.083, "c": 0.085}}}, "measured": ["Measured on Sm2S3 (phase not stated): standard entropy 179 J/(mol K) (298.15 K)."], "ground_state": {"method": "r²SCAN", "program": "our DFT code", "energy_above_hull_meV_per_atom": 0, "magnetic_order_without_4f_moments": "none"}, "notes_on_the_results": {"notes": ["The optical frequencies at Γ are without the shift of the longitudinal modes, which takes none above the highest.", "The zone's boundary is listed only where a wave doubles the cell. The softest mode there has 77% of its kinetic energy on Sm and 23% on S, and moves the atoms mostly along b.", "The spectrum has no gap wider than 6 cm⁻¹.", "The remaining notes are on the crystal's structure and ground state.", "Learned potentials relaxed some other structures of this formula and put them higher, and DFT didn't calculate them, so one may still be lower.", "At its size, the gap in r²SCAN is typically 20 to 40% too narrow, by our tests, and can be under half the real one."]}, "run_times": {"this_property": ["Our DFT code, r²SCAN single point (20 atoms, 64 k-points): 39 s on 4 vCPUs (AMD EPYC).", "Our DFT code, r²SCAN single point, 82 runs: from 16 s (20 atoms, 64 k-points) to 58 s (40 atoms, 32 k-points) on 16 vCPUs (AMD EPYC), summing to 52 min.", "Our DFT code, r²SCAN DFPT permittivity and Born charges with their ground state (20 atoms, 48 k-points, 288-point k-mesh for the field's response in a reduced basis): 3.6 min on 16 vCPUs (AMD EPYC).", "phonopy, phonon spectrum and thermal properties from given force constants (20 atoms): 6 s on 4 vCPUs (Intel Xeon).", "phonopy, phonon density of states from given force constants (20 atoms): 2 s on 4 vCPUs (Intel Xeon).", "phonopy, phonon dispersion from given force constants (20 atoms): 2 s on 4 vCPUs (Intel Xeon).", "Together these used 15 vCPU-hours."]}}